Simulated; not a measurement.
{"formula": "Ca2CrTiO6", "space_group": "P2_1/c", "property": "Bader charges", "method": {"name": "r²SCAN+U (U = 1 eV on Cr and 1.4 eV on Ti), with Bader's analysis of the density", "program": "our DFT code", "known_error": "In our tests on over 100 crystals, our DFT code's and VASP's mean charges of an element differed by 0.01 e in the median, and by about 0.3 e at most, in perchlorates, where our DFT code's match a calculation with all the electrons."}, "notes": ["A Bader charge is not an oxidation state: in a salt it's usually smaller, and in an alloy it also counts how the atoms share the space.", "Our own script averages the atoms' charges, and gives any maximum of the density on a bond between two like atoms of a non-metal or metalloid to those atoms.", "The remaining notes are on the crystal's structure and ground state.", "r²SCAN+U can choose the wrong magnetic order, or give one to a crystal that really has none."], "structure": {"cell": {"a": 5.324, "b": 5.418, "c": 9.209, "beta": 125.38}, "sites": [["Ca", "4e", 0.2577, 0.0403, 0.7494], ["Cr", "2a", 0, 0, 0], ["Ti", "2d", 0.5, 0, 0.5], ["O", "4e", 0.1729, 0.0159, 0.2452], ["O", "4e", 0.2527, 0.7109, 0.0392], ["O", "4e", 0.3202, 0.2075, 0.0372]], "relaxed_in": "r²SCAN+U (U = 1 eV on Cr and 1.4 eV on Ti)", "starting_structure": "a calculated one from the Alexandria database"}, "values": {"mean_charges_e": {"Ca": 1.6, "Cr": 2.1, "Ti": 2.36, "O": -1.28}, "mean_basin_volumes_Å3": {"Ca": 11.1, "Cr": 6.7, "Ti": 6.7, "O": 12.1}}, "ground_state": {"method": "r²SCAN+U", "program": "our DFT code", "energy_above_hull_meV_per_atom": 23, "magnetic_order": "ferromagnetic"}, "notes_on_the_results": {"notes": ["The remaining notes are on the crystal's structure and ground state.", "In our tests on oxides of tetravalent or pentavalent Cr, so narrow a gap in r²SCAN with a U was typically a quarter of HSE06's. So it may be several times too narrow, though the only one that we could set against measurement was too wide."]}, "run_times": {"this_property": ["Our DFT code, r²SCAN+U single point with Bader charges (20 atoms, 192 k-points, spin-polarised): 52 s on 16 vCPUs (AMD EPYC)."]}}